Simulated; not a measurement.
{"property": "migration barrier of a dopant or an impurity", "host": "C", "host_structure": "diamond-cubic", "guest": "F", "defect": "interstitial F", "charge": -1, "unpaired_electrons": 0, "choice_of_charge": "A rough first look in r²SCAN tried the charges +1 and −1. This one was taken as the usual ion. It needn't be the stable one at a given Fermi level.", "definition": "The highest point of the lowest path that was found on which the guest can travel without end in at least one direction, counted from the defect's lowest form (a form is a relaxed local minimum), at a fixed charge and spin. As for diffusion in equilibrium, the path needn't pass through that form, though a guest that starts there has to get out of it first. The guest may take a host atom's site while that atom stays beside it (within 3.3 Å for the lowest form, unless the path has a lower one, and about 4.7 Å on the way, or 0.3 Å more in the larger cell). It leaves out the energy to form the defect, and any trapping at others.", "method": "Plane-wave PAW DFT in our DFT code, on the host's r²SCAN lattice, with the supercell fixed and all atoms free. Forms were relaxed from many starts and joined by climbing-image elastic bands, in r²SCAN at 420 eV, in 128 sites with one mean-value k-point. The search then went on from its low forms and hops in 432 sites with the Γ point. In all it took 86 relaxations and 88 bands in r²SCAN. r²SCAN's barrier is from single points on the deciding structures, at 520 eV with one mean-value k-point. HSE06's adds to each of those the change from r²SCAN to HSE06 in the 128-site cell, where both relaxed the forms and the bands. HSE06 had no search of its own. The barrier has no spin polarisation. Single points at 420 eV, with the searches' k-points, then tested the lowest form and the highest saddle against r²SCAN's triplet and, if that lay under 2.5 eV above, against a start with opposite spins. Warnings about magnetism can come from those. A charged cell has a uniform background, and no correction, which would nearly cancel in a barrier. There is no zero-point, thermal, spin–orbit or added dispersion term.", "known_errors": "Against measured barriers of interstitials, r²SCAN missed 13 in covalent semiconductors, mostly silicon, by 0.11 eV on average (at worst 0.75 too low); 5 of H, Li and He in TiO₂, SnO₂ and In₂O₃ by 0.42 eV on average (at worst 1.15 too low); and 10 loosely measured ones, most in nitrides, by 0.43 eV on average (at worst 1.15 too low). HSE06 did about as well. None was of a halogen or in HfO₂, ZrO₂ or Al₂O₃, and a measured barrier can include trapping or be along a harder direction. The search can miss a lower form or path. A second one, with other random starts and twice the effort, moved 3 of 97 barriers by over 0.1 eV. VASP, on the same structures, came within 0.02 eV of 18 r²SCAN barriers of closed-shell defects in hosts with a gap, on average, and 0.11 at worst.", "doubts": ["Some of these results are doubtful; see the notes after them."], "migration_barrier_eV": {"r2SCAN": 0.83, "HSE06": null}, "r2SCAN_barrier_is_for_travel": "in all three dimensions", "directions": {"about": "These are r²SCAN's as relaxed, and those by extent count from form A. Directions and planes are in the conventional cell, and stand for their equivalents, which together may span more dimensions than one path does. All but the lowest had a lighter search, and so are upper bounds.", "r2SCAN_barriers_by_extent_of_travel_eV": {"in all three dimensions": 0.7}}, "path": {"about": "Structures and energies here are r²SCAN's as relaxed, before the final single points, and energies count from form A. A letter stands for all of a form's copies by symmetry, and a hop may be taken either way. Up to five of the lowest forms are listed, with those on the path. Other atoms than those named may lie well off their sites.", "forms": {"A": {"r2SCAN_energy_eV": 0.0, "is": "F 0.8 Å from a site of C. Nearest to the guest are 1 C at 1.26 Å and 4 C at 1.69 to 2.01 Å."}, "B": {"r2SCAN_energy_eV": -0.03, "is": "F 0.8 Å from a site of C. Nearest to the guest are 1 C at 1.28 Å and 4 C at 1.86 to 2.07 Å."}, "C": {"r2SCAN_energy_eV": 0.1, "is": "F 0.7 Å from a site of C, with a displaced C atom 1.7 Å from it. Nearest to the guest are 1 C at 1.26 Å, 1 C at 1.66 Å and 3 C at 2.03 Å."}, "D": {"r2SCAN_energy_eV": 0.53, "is": "F 0.9 Å from a site of C, with a displaced C atom 1.8 Å from it. Nearest to the guest are 1 C at 1.28 Å and 4 C at 1.84 to 1.97 Å."}, "E": {"r2SCAN_energy_eV": 0.65, "is": "F 0.8 Å from a site of C. Nearest to the guest are 1 C at 1.32 Å and 2 C at 1.66 Å."}}, "hops": [{"hop": 1, "between": ["C", "A"], "largest_moves": "C by 0.5 Å", "r2SCAN_energies_along_it_eV": [0.1, 0.12, 0.26, 0.1, 0.0]}, {"hop": 2, "between": ["A", "A"], "largest_moves": "F by 0.8 Å, C by 0.8 Å, C by 0.7 Å and C by 0.7 Å", "r2SCAN_energies_along_it_eV": [0.0, 0.7, 0.69, 0.1, 0.0], "is_the_highest": true}], "a_sequence_of_hops_that_repeats": [1, 1, 2], "at_the_highest_saddle": "Nearest to the guest are 2 C at 1.38 to 1.43 Å and 3 C at 1.84 to 2.01 Å.", "r2SCAN_top_of_the_lowest_path_found_that_passes_through_B_as_relaxed_eV": 1.15}, "r2SCAN_as_relaxed_by_sites_in_the_supercell_eV": {"128": 1.16, "432": 0.72, "128, for the larger cell's form and saddle": 1.42}, "structures": {"about": "The cells are the host's r²SCAN ones. The atoms are those within 4.5 Å of the guest, in Å from it, as r²SCAN relaxed them. The saddle needn't lie beside the lowest form.", "space_group": "Fd-3m (227)", "conventional_cell_ang": [[3.56, 0.0, 0.0], [0.0, 3.56, 0.0], [0.0, 0.0, 3.56]], "supercell_ang": [[0.0, 10.68, 10.68], [10.68, 0.0, 10.68], [10.68, 10.68, 0.0]], "lowest_form": ["F 0.00 0.00 0.00", "C 0.98 0.57 0.57", "C -0.56 -1.13 -1.13", "C -0.08 1.34 1.33", "C -1.17 -1.63 0.20", "C -1.17 0.20 -1.63", "C 1.70 -0.55 1.25", "C 1.70 1.26 -0.55", "C 0.78 -1.53 -1.53", "C -1.94 -0.61 1.13", "C -1.94 1.14 -0.62", "C -1.02 0.31 2.07", "C -1.02 2.08 0.31", "C 0.72 -1.46 2.05", "C 0.72 2.05 -1.46", "C -0.18 -2.38 1.13", "C -0.18 1.14 -2.38", "C -2.84 0.28 0.27", "C 2.51 -1.47 0.30", "C 2.51 0.30 -1.47", "C 1.61 -2.38 -0.61", "C 1.61 -0.61 -2.38", "C -0.16 -0.59 2.96", "C -0.16 2.96 -0.59", "C -0.44 -2.16 -2.16", "C 0.75 2.18 2.17", "C -2.09 -2.49 -0.59", "C -2.09 -0.58 -2.49", "C 2.56 0.32 2.13", "C 2.56 2.13 0.31", "C 0.72 -3.27 0.27", "C 0.72 0.27 -3.27", "C 3.40 -0.59 -0.59", "C -2.91 -1.52 -1.52", "C 1.64 1.22 3.01", "C 1.64 3.01 1.21", "C -1.94 1.18 2.96", "C -1.94 2.96 1.18", "C -1.14 -3.31 -1.48", "C -1.14 -1.48 -3.31", "C -2.83 -1.49 2.05", "C -2.83 2.06 -1.49", "C 3.43 1.21 1.20", "C -3.75 -0.61 -0.61", "C 0.73 0.30 3.86", "C 0.73 3.86 0.30", "C -1.06 -3.27 2.05", "C -1.06 2.06 -3.27", "C -2.83 2.07 2.06", "C -3.72 1.17 1.17", "C 1.61 -2.37 2.95", "C 1.61 2.95 -2.37", "C -0.18 -4.16 -0.62", "C -0.18 -0.62 -4.16", "C -1.06 -1.48 3.84", "C -1.06 3.85 -1.49", "C -1.95 -2.38 2.95", "C -1.95 2.95 -2.38", "C -0.16 3.01 3.01", "C 3.39 -2.37 1.18", "C 3.39 1.18 -2.37", "C 4.29 0.30 0.30", "C 2.50 -3.27 -1.50", "C 2.50 -1.50 -3.27", "C -2.92 -3.32 0.30", "C -2.92 0.30 -3.32"], "highest_saddle": ["F 0.00 0.00 0.00", "C 1.24 0.43 0.43", "C -0.34 -0.98 -0.98", "C -0.17 1.30 1.30", "C -1.07 0.14 -1.69", "C -1.07 -1.69 0.14", "C 1.81 1.13 -0.68", "C 1.81 -0.68 1.13", "C -0.98 2.01 0.25", "C -0.98 0.25 2.01", "C -1.87 1.07 -0.70", "C -1.87 -0.70 1.07", "C 0.80 -1.62 -1.62", "C 0.81 1.95 -1.55", "C 0.81 -1.55 1.95", "C -0.09 1.05 -2.47", "C -0.09 -2.47 1.05", "C -2.76 0.19 0.19", "C -0.08 2.86 -0.67", "C -0.08 -0.67 2.86", "C 0.81 2.06 2.06", "C 2.62 0.20 -1.59", "C 2.62 -1.59 0.20", "C 1.69 -0.69 -2.47", "C 1.69 -2.47 -0.69", "C -1.94 -0.71 -2.55", "C -1.94 -2.55 -0.71", "C 2.65 2.03 0.21", "C 2.65 0.21 2.03", "C 0.81 0.19 -3.36", "C 0.81 -3.37 0.19", "C 1.71 2.89 1.11", "C 1.71 1.11 2.89", "C -0.10 -2.52 -2.52", "C -2.79 -1.61 -1.61", "C -1.88 2.89 1.09", "C -1.88 1.09 2.89", "C 3.50 -0.69 -0.69", "C -2.75 1.97 -1.58", "C -2.75 -1.58 1.97", "C -3.66 -0.70 -0.70", "C 3.52 1.10 1.10", "C 0.81 3.76 0.21", "C 0.81 0.21 3.76", "C -0.99 -1.60 -3.40", "C -0.99 -3.40 -1.60", "C -2.76 1.98 1.98", "C -3.65 1.09 1.09", "C -0.97 1.97 -3.36", "C -0.97 -3.36 1.97", "C 1.70 2.85 -2.46", "C 1.70 -2.46 2.85", "C -0.08 2.92 2.92", "C -0.97 3.75 -1.57", "C -0.97 -1.57 3.75", "C -1.86 2.86 -2.47", "C -1.86 -2.47 2.86", "C -0.09 -0.70 -4.26", "C -0.09 -4.26 -0.70", "C -0.98 3.78 1.99", "C -0.98 1.99 3.78", "C 4.39 0.20 0.20", "C -2.79 0.19 -3.40", "C -2.79 -3.40 0.19", "C 3.50 1.08 -2.48", "C 3.50 -2.48 1.08"]}, "notes_on_the_results": {"doubts": ["r²SCAN's barrier changed by -0.70 eV from the smaller supercell to the larger, so it may not be converged in the cell's size.", "At the highest saddle the closed shell isn't the lowest electronic state. With opposite spins free to part, and no net moment, a single point is lower in HSE06, on r²SCAN's structure in the smaller cell, by 0.11 eV. The barrier as calculated is the closed shell's, and so may be too high, though another hop, which wasn't tested, could limit its fall."]}, "warnings_in_any_run_including_those_set_aside": {"cutoff_below_recommended": "The cutoff of 420 eV is below the recommended 500 eV.", "neb_end_point": "The last end point is at least 0.487 eV higher than another geometry on the same side of the energy maximum, so the barrier from this end point is underestimated.", "lost_moment": "An atom or the cell lost its initial magnetic moment.", "gap_may_close": "The band gap may be spurious or overestimated because this calculation uses exact exchange with too few k-points."}, "run_times": ["a first look at one charge, with several r²SCAN relaxations side by side, in our DFT code (129 atoms): 76 s on 16 vCPUs (AMD EPYC).", "a stretch of the search, which is many r²SCAN relaxations and elastic bands, in our DFT code, 4 runs (129 to 433 atoms): 193 to 6,353 s each on 16 vCPUs (AMD EPYC).", "r²SCAN single point, in our DFT code, 2 runs (129 atoms): 13 to 14 s each on 16 vCPUs (AMD EPYC).", "r²SCAN single point, at the higher cutoff and on the finer mesh, in our DFT code, 4 runs (433 atoms): 54 to 81 s each on 16 vCPUs (AMD EPYC).", "relaxations in r²SCAN and then in HSE06, in our DFT code, 3 runs (129 atoms): 59 to 68 s each on 16 vCPUs (AMD EPYC).", "elastic bands in r²SCAN and then in HSE06, with their ends' relaxations, in our DFT code (129 atoms): 554 s on 16 vCPUs (AMD EPYC).", "HSE06 single point, in our DFT code (129 atoms): 42 s on 16 vCPUs (AMD EPYC).", "r²SCAN single points that test a closed shell against spin-polarised states, in our DFT code (433 atoms): 276 s on 16 vCPUs (AMD EPYC).", "r²SCAN and HSE06 single points that test a closed shell against spin-polarised states, in our DFT code, 2 runs (129 atoms): 226 to 287 s each on 16 vCPUs (AMD EPYC)."]}